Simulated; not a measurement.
{"property": "core-level binding energies and their shifts (XPS)", "surface": "amorphous InGaZnO₄ with 6.9 OH per nm²", "species": "What this step leaves on the surface.", "step": "Later ligand exchange, on amorphous InGaZnO₄ with 6.9 OH per nm²: first Sn(NMe₂)₄ binds at O–H and loses NMe₂ as HNMe₂; and in this step the grafted group loses NMe₂ as HNMe₂ to another O–H", "equation": "O–H* + O–Sn(NMe₂)₃* → (O)₂Sn(NMe₂)₂* + HNMe₂", "notation": "A star marks what is bound to the surface. The atoms before a grafted atom count the surface's hydrogens that its ligands have taken, and it may be bonded to more. NMe₂ is dimethylamido.", "molecules": ["Sn(NMe₂)₄, tetrakis(dimethylamido)tin (TDMASn)", "HNMe₂, dimethylamine"], "structure_from": "r²SCAN+rVV10 in our DFT code relaxed it, after a search with a learned potential. In that functional the step's energy is +1.57 eV, where a negative one is downhill. That doesn't show that the step occurs, and the product may have lower forms.", "series": ["Core levels after a step on several surfaces: first Sn(NMe₂)₄ binds at X–H and loses NMe₂ as HNMe₂; and in this step the grafted group loses NMe₂ as HNMe₂ to another X–H, changing the surface", "Core levels after a step on amorphous InGaZnO₄ with 6.9 OH per nm²: first M(NMe₂)₄ binds at O–H and loses NMe₂ as HNMe₂; and in this step the grafted group loses NMe₂ as HNMe₂ to another O–H, changing the central atom M", "Core levels after a step on amorphous InGaZnO₄ with 6.9 OH per nm²: Sn(NMe₂)₄ loses one NMe₂ after another, the first as it arrives from the gas, changing the number of ligands already lost"], "slab": "The slab was cut from a glass that the learned potential PET-MAD-S 1.6 quenched from the melt, and that r²SCAN+rVV10 relaxed to zero stress. Its lower part is held, and carries three split water molecules. That potential placed the water, and annealed the slab, and r²SCAN+rVV10 then chose among several forms. Here its cell has 55 O, 12 Zn, 12 In, 12 Ga, 24 H, Sn, 4 C and 2 N in all, on 1.16 nm², which makes 0.86 of the added species per nm². This is one patch of 1.2 nm² of one glass, whose sites differ from each other and from other patches'. The clean face is metastable, as a rearranged form of a slab of 105 atoms lies about 0.4 eV lower in r²SCAN+rVV10.", "definition": "A binding energy is the energy that takes one electron out of that atom's core shell, with the other electrons relaxed and the nuclei held, as in the main line of an X-ray photoelectron spectrum (XPS). It counts from the clean face's vacuum level, with the substrate's own lines held where they are on the clean face, as spectra are aligned in practice. A measured spectrum counts from the sample's Fermi level, and so lies several eV lower, so it's the distances between the lines here, the substrate's included, that compare with one. A shift is this line less the other, so that a positive one is a higher binding energy. Its initial-state part is the change in the depth of the shell's Kohn–Sham level without a hole, and its final-state part is the rest, which is negative where the hole is better screened. Satellites, multiplets and vibrations are left out.", "method": "Plane-wave PAW DFT in VASP 6.6.1, in r²SCAN, HSE06 and PBEsol, all on that one structure, with a cutoff of 450 eV, real-space projectors, Gaussian smearing of 0.05 eV, the Γ point, and the Coulomb kernel cut off across the vacuum. The PAW files are O, Zn, In_d, Ga_d, H, Sn_d, C and N_GW. Each energy is the difference of two self-consistent total energies, with and without the hole (ΔSCF). The hole is spherical and has no spin, and the rest of the core is frozen. The runs have no spin. The electron leaves the slab. Our own classical correction turns the thin slab, with a hole in every cell, into a thick solid with one hole. It treats the hole as a charge in a layered dielectric (after Komsa and Pasquarello, Phys. Rev. Lett. 110, 095505, 2013), whose permittivity is the slab's own answer to a field in r²SCAN. With a hole the bands' fillings are held, with few or no empty bands, so VASP's warnings of too few bands and of their order are expected. The energy is minimised until a step gains under 3 meV, or for at most 16 steps (twice, if those still gain over 30), in PBEsol from the ground state's orbitals, and then in each other functional from the last one's. That aims at the state which grows out of the ground state, though where the hole pulls an empty level down, electrons can drift into it. Charges are Bader's, from critic2, and count the hole's own. They're only a rough guide to a shift, since a hole makes its atom's basin swell, and the border between two atoms of one element moves easily. So a species' gain of Bader electrons overstates what the hole draws from the slab, most of all where its atom is bonded to the surface. A bond here is a distance within about 0.4 Å of the sum of two covalent radii.", "scale": "The calculation gives only differences, so each functional is made to match one measured line of each element, which no shift depends on: Sn 3d5/2 at 484.9 eV from the Fermi level in white tin (as given by the X-Ray Data Booklet), with HSE06 made to match r²SCAN on SnMe4 gas instead; N 1s at 405.52 eV in NH3 gas (as given by Jana and Herbert, 2023); C 1s at 290.84 eV in CH4 gas (as given by Wang and Chong, 2025); O 1s at 539.9 eV in H2O gas (as given by Ozaki et al., 2016); Ga 2p3/2 at 1116.4 eV from the Fermi level in gallium (as given by the X-Ray Data Booklet), with HSE06 made to match r²SCAN on GaMe3 gas instead; In 3d5/2 at 443.9 eV from the Fermi level in indium (as given by the X-Ray Data Booklet), with HSE06 made to match r²SCAN on InMe3 gas instead; Zn 2p3/2 at 1021.8 eV from the Fermi level in zinc (as given by the X-Ray Data Booklet), with HSE06 made to match r²SCAN on ZnMe2 gas instead. ", "known_errors": "Our lab check was on OH, water and small molecules on oxides, half of them on TiO₂. r²SCAN missed 14 measured shifts between two lines of one element in one sample by 0.30 eV on average, or 11% of their mean size (HSE06 by 0.31 eV and PBEsol by 0.29 eV), and by 1.1 at most, and had the right sign in 14 of the 14 of 0.2 eV or more. It missed 4 distances between lines of unlike elements by 0.34 eV on average, or 0.16% (HSE06 by 0.26 eV and PBEsol by 0.53 eV), and by 0.5 at most. That met our own marks. It had no case like this one, with such a species on this sort of substrate, so these values' errors may be larger. The scale of Sn, Ga, In and Zn is set in a metallic crystal, and carries over to other materials less well. On such scales r²SCAN's binding energies of gases were off from measurements by -0.1 to +0.1 eV for Sn, -1.2 to -0.3 eV for Ti, -1.1 to -0.3 eV for Cr, +0.3 to +0.4 eV for Fe and +0.2 to +0.9 eV for Co (at most 0.3%), and no other element was tested. A distance between such a line and another element's has that error too, and shifts between like compounds should be surer. On the molecules by which we chose the PAW files, r²SCAN's shifts differed on average from those of all-electron PySCF, whose whole core relaxes, by 0.03 eV for Sn (1%; 5 molecules; 0.17 eV in the final-state part alone), 0.04 eV for N (1%; 8 molecules; 0.02 eV in the final-state part alone), 0.05 eV for C (1%; 10 molecules; 0.03 eV in the final-state part alone), 0.03 eV for O (2%; 8 molecules; 0.05 eV in the final-state part alone), 0.04 eV for Ga (2%; 4 molecules; 0.29 eV in the final-state part alone), 0.04 eV for In (2%; 3 molecules; 0.08 eV in the final-state part alone) and 0.14 eV for Zn (6%; 3 molecules; 0.29 eV in the final-state part alone). In tests on a few insulators and semiconductors, a line moved by 0.03 eV on average and 0.16 at most with the holes twice as far apart, at the same coverage (21 holes, in PBEsol); by 0.03 eV on average and 0.10 at most with a thicker slab (9 holes, in PBEsol); by 0.01 eV on average and 0.08 at most with a finer k-mesh (15 holes, in PBEsol); by 0.03 eV on average and 0.13 at most with a cutoff of 600 eV and exact projectors (9 holes, in r²SCAN). Between our thin slabs of one compound, the distance of the substrate's own lines from each other varies by up to about 0.4 eV (0.7 in SrTiO₃). No shift of a surface species from a free molecule was checked against measurements, and such a one also has the error of the face's vacuum level. The lines are for this coverage, and include the field of the species in the other cells. In three PBEsol tests outside metals, a quarter of the coverage moved a line by 0.14 to 0.37 eV, or 14 to 27% of the species' change to the vacuum level. A line also depends on its structure: bonds 0.02 Å shorter moved one molecule's Hf 4f by 0.22 eV.", "doubts_on_the_structure": ["Each line's atom is described by its bonds in the structure that was used."], "substrate": {"about": "Its own lines are of a hole on one atom near the clean slab's middle, which is only 5 Å under its outermost atoms, moved by their initial-state shifts to the mean of that element's atoms there.", "binding_energy_eV": {"In 3d5/2": {"r²SCAN": 448.97, "HSE06": 449.05, "PBEsol": 448.82}, "Ga 2p3/2": {"r²SCAN": 1121.72, "HSE06": 1121.84, "PBEsol": 1121.49}, "Zn 2p3/2": {"r²SCAN": 1025.85, "HSE06": 1025.97, "PBEsol": 1025.75}, "O 1s": {"r²SCAN": 534.55, "HSE06": 534.54, "PBEsol": 534.64}}, "standard_deviation_of_those_atoms'_levels_in_r²SCAN_eV": {"In": 0.35, "Ga": 0.36, "Zn": 0.21, "O": 0.43}, "electronic_permittivity_in_the_slab's_middle_in_r²SCAN": 4.0, "change_of_the_vacuum_level_from_the_clean_face's_in_r²SCAN_eV": 0.28}, "lines": [{"line": "Sn 3d5/2", "atom": "Sn1", "which_is": "Sn in C4H12N2Sn, bonded to 2 N, and to 2 O of the surface", "atoms_like_it_with_itself": 1, "bond_lengths_ang": {"N": [2.02, 2.03], "surface O": [2.01, 2.05]}, "height_over_the_clean_face's_outermost_heavy_atom_ang": 1.1, "binding_energy_eV": {"r²SCAN": 490.91, "HSE06": 491.06, "PBEsol": 490.68}, "shifts": [{"from": "free Sn(NMe2)4's Sn bonded to 4 N", "eV": {"r²SCAN": -0.57, "HSE06": -0.52, "PBEsol": -0.65}, "initial-state_part_in_r²SCAN_eV": 0.21, "final-state_part_in_r²SCAN_eV": -0.78}], "in_r²SCAN": {"bader_charge_without_and_with_the_hole_e": [2.25, 2.47], "species'_gain_of_bader_electrons_with_the_hole": 0.35, "correction_for_the_hole's_images_already_included_eV": 3.11}}, {"line": "N 1s", "atom": "N2", "which_is": "N in C4H12N2Sn, bonded to 2 C and Sn", "atoms_like_it_with_itself": 2, "bond_lengths_ang": {"C": [1.45, 1.45], "Sn": [2.03]}, "height_over_the_clean_face's_outermost_heavy_atom_ang": 2.3, "binding_energy_eV": {"r²SCAN": 402.38, "HSE06": 402.46, "PBEsol": 402.54}, "shifts": [{"from": "free Sn(NMe2)4's N bonded to 2 C and Sn", "eV": {"r²SCAN": -1.0, "HSE06": -0.98, "PBEsol": -1.01}, "initial-state_part_in_r²SCAN_eV": -0.26, "final-state_part_in_r²SCAN_eV": -0.74}], "in_r²SCAN": {"bader_charge_without_and_with_the_hole_e": [-1.28, -1.18], "species'_gain_of_bader_electrons_with_the_hole": 0.2, "range_of_the_like_atoms'_initial-state_shifts_from_this_one_eV": [0.0, 0.27], "correction_for_the_hole's_images_already_included_eV": 3.21}}, {"line": "C 1s", "atom": "C3", "which_is": "C in C4H12N2Sn, bonded to 3 H and N", "atoms_like_it_with_itself": 4, "bond_lengths_ang": {"H": [1.09, 1.1, 1.1], "N": [1.45]}, "height_over_the_clean_face's_outermost_heavy_atom_ang": 2.7, "binding_energy_eV": {"r²SCAN": 289.94, "HSE06": 289.99, "PBEsol": 289.89}, "shifts": [{"from": "free Sn(NMe2)4's C bonded to 3 H and N", "eV": {"r²SCAN": -1.02, "HSE06": -0.99, "PBEsol": -1.05}, "initial-state_part_in_r²SCAN_eV": -0.24, "final-state_part_in_r²SCAN_eV": -0.78}], "in_r²SCAN": {"bader_charge_without_and_with_the_hole_e": [0.43, -0.74], "species'_gain_of_bader_electrons_with_the_hole": 0.14, "range_of_the_like_atoms'_initial-state_shifts_from_this_one_eV": [-0.03, 0.09], "correction_for_the_hole's_images_already_included_eV": 3.29}}, {"line": "O 1s", "atom": "O4", "which_is": "surface O bonded to Ga, and to Sn of the species", "atoms_like_it_with_itself": 1, "bond_lengths_ang": {"Ga": [1.8], "species Sn": [2.01]}, "height_over_the_clean_face's_outermost_heavy_atom_ang": 0.7, "binding_energy_eV": {"r²SCAN": 534.64, "HSE06": 534.68, "PBEsol": 534.71}, "shifts": [{"from": "the substrate's own line", "eV": {"r²SCAN": 0.09, "HSE06": 0.15, "PBEsol": 0.07}, "initial-state_part_in_r²SCAN_eV": -0.22, "final-state_part_in_r²SCAN_eV": 0.31}], "in_r²SCAN": {"bader_charge_without_and_with_the_hole_e": [-1.21, -0.74], "correction_for_the_hole's_images_already_included_eV": 3.04}}, {"line": "O 1s", "atom": "O5", "which_is": "surface O bonded to Ga and In, and to Sn of the species", "atoms_like_it_with_itself": 1, "bond_lengths_ang": {"Ga": [1.92], "In": [2.08], "species Sn": [2.05]}, "height_over_the_clean_face's_outermost_heavy_atom_ang": -0.4, "binding_energy_eV": {"r²SCAN": 535.11, "HSE06": 535.14, "PBEsol": 535.17}, "shifts": [{"from": "the substrate's own line", "eV": {"r²SCAN": 0.57, "HSE06": 0.6, "PBEsol": 0.52}, "initial-state_part_in_r²SCAN_eV": 0.38, "final-state_part_in_r²SCAN_eV": 0.19}], "in_r²SCAN": {"bader_charge_without_and_with_the_hole_e": [-1.27, -0.79], "correction_for_the_hole's_images_already_included_eV": 2.92}}], "agreement_of_the_functionals": {"shifts_whose_sign_they_agree_on": 4, "shifts_whose_sign_they_disagree_on": 0, "other_shifts_within_0.1_eV_of_zero_in_one_or_more": 1, "their_mean_span": "0.08 eV, or 12% of the shifts' mean size"}, "clean_face's_top_atoms'_binding_energies_in_r²SCAN_eV": ["O bonded to H, Ga and In, 2.7 Å deep: 535.99", "O bonded to H, Ga and In, 0.3 Å deep: 537.20", "O bonded to H and Ga, 0.0 Å deep: 536.09", "O bonded to H and Ga, 0.4 Å deep: 536.46", "O bonded to H and 2 Zn, 1.8 Å deep: 536.45", "O bonded to H, In and Zn, 0.5 Å deep: 535.83"], "structure": {"about": "In Å, with z along the outward normal. The atoms with lines are numbered, and the rest of the species and the slab's nearest atoms follow.", "cell_ang": [[10.829, 0.0, 0.0], [0.318, 10.751, 0.0], [0.0, 0.0, 26.0]], "atoms": ["Sn1 0.00 0.00 0.00", "N2 -0.30 -1.66 1.13", "C3 0.89 -2.36 1.58", "O4 -1.91 0.38 -0.47", "O5 1.15 -0.68 -1.56", "C 1.95 2.23 0.59", "N 1.21 1.13 1.16", "C 0.75 1.40 2.51", "H 2.82 2.44 1.22", "H 2.31 1.99 -0.41", "H 1.37 3.17 0.52", "H 1.61 1.57 3.17", "H 0.19 0.55 2.90", "H 0.10 2.29 2.57", "C -1.36 -2.56 0.73", "H 1.67 -1.66 1.86", "H 1.31 -3.04 0.81", "H 0.66 -2.98 2.45", "H -2.23 -1.99 0.40", "H -1.65 -3.19 1.57", "H -1.05 -3.23 -0.10", "Ga -1.77 1.35 -1.98", "Ga 0.69 0.39 -3.09", "In 1.86 -2.37 -2.55", "H -1.01 5.17 -0.54", "H 1.10 -4.53 -1.11", "O 0.10 1.73 -1.78", "O -0.36 5.20 -1.26", "O 1.44 -0.90 -4.26", "O 1.85 -4.27 -1.65", "O -1.27 0.14 -3.33", "H 4.14 -1.04 -1.79", "H 3.91 3.89 -2.16", "H 2.30 2.33 -3.45", "Zn -0.84 6.14 -2.92", "O -0.32 7.95 -3.22", "O 4.03 -1.77 -2.41", "Zn -0.14 3.54 -2.28", "O 3.35 3.74 -2.93", "O -2.18 3.02 -2.55", "O 1.80 1.65 -3.95"]}, "run_times": ["the ground state of a slab in VASP, in PBEsol and then r²SCAN and then HSE06, with its answer to a field (122 atoms): 1,418 s on 16 vCPUs (AMD EPYC).", "a core hole of a slab in VASP, in PBEsol and then r²SCAN and then HSE06, 5 runs (122 atoms): 1,194 to 1,904 s each on 16 vCPUs (AMD EPYC, Intel Xeon)."]}